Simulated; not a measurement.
{"formula": "V2Pd8Ag", "space_group": "C2/m", "property": "Bader charges", "method": {"name": "r²SCAN, with Bader's analysis of the density", "program": "our DFT code", "known_error": "In our tests on over 100 crystals, our DFT code's and VASP's mean charges of an element differed by 0.01 e in the median, and by about 0.3 e at most, in perchlorates, where our DFT code's match a calculation with all the electrons."}, "notes": ["Sites are numbered by element in the order of the structure's list, and are given only where an element's atoms differ by 0.05 e or more.", "A Bader charge is not an oxidation state: in a salt it's usually smaller, and in an alloy it also counts how the atoms share the space.", "Our own script averages the atoms' charges, and gives any maximum of the density on a bond between two like atoms of a non-metal or metalloid to those atoms.", "Electrons between the atoms, as in an electride, count as an atom's unless the density has a maximum there.", "The remaining notes are on the crystal's structure and ground state.", "r²SCAN can give a metal moments that are too large, or that the real one lacks, and can choose the wrong order."], "caution": "The crystal's structure or ground state is in some doubt; see the notes after the results.", "structure": {"cell": {"a": 13.966, "b": 3.933, "c": 6.213, "beta": 106.11}, "sites": [["V", "4i", 0.2747, 0, 0.3524], ["Pd", "4i", 0.0999, 0, 0.464], ["Pd", "4i", 0.183, 0, 0.9155], ["Pd", "4i", 0.3547, 0, 0.7969], ["Pd", "4i", 0.4523, 0, 0.2769], ["Ag", "2a", 0, 0, 0]], "relaxed_in": "r²SCAN", "starting_structure": "a calculated one from the Alexandria database"}, "values": {"mean_charges_e": {"V": 1.24, "Pd": -0.32, "Ag": 0.11}, "charges_of_unlike_sites_e": {"Pd1": -0.38, "Pd2": -0.32, "Pd3": -0.4, "Pd4": -0.2}, "mean_basin_volumes_Å3": {"V": 10.1, "Pd": 16.1, "Ag": 15.3}}, "ground_state": {"method": "r²SCAN", "program": "our DFT code", "energy_above_hull_meV_per_atom": 28, "magnetic_order": "ferromagnetic", "kind_of_order_is_decided_in_this_method": false}, "notes_on_the_results": {"notes": ["The remaining notes are on the crystal's structure and ground state.", "The magnetic order is undecided, since the lowest states are too close to rank with confidence."]}, "run_times": {"this_property": ["Our DFT code, r²SCAN single point with Bader charges (11 atoms, 640 k-points, spin-polarised): 74 s on 16 vCPUs (AMD EPYC)."]}}